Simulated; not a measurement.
{"formula": "Cs2LiCu2Br6", "space_group": "C2/m", "property": "relaxed structure and formation energy", "method": {"name": "r²SCAN+rVV10", "program": "dft"}, "notes": ["The hull is built from a list of measured and predicted phases of these elements, in the same method. Most of those were relaxed by a learned potential and then loosely by DFT, which in a few left the potential's cell as it was.", "In our tests the cohesive energies of 22 transition metals missed by 0.4 eV per atom on average, and a compound carries its elements' errors in proportion.", "The states at the Fermi level are averaged over about 0.1 eV.", "A label such as Br1 counts that element's sites, in the structure's order.", "The formation energy is relative to bcc Cs, bcc Li, fcc Cu and solid Br₂.", "Our list of phases has no other structure of this formula, so none was compared.", "r²SCAN binds monovalent Cu in halides too weakly against divalent Cu and the metal, by 0.3 to 0.5 eV for each Cu atom in our tests against measurement. So it makes the real CuCl, CuBr and CuI unstable, and halides with less Cu too stable.", "Without a U, r²SCAN+rVV10 can turn an insulating oxide or halide with moments into a metal.", "r²SCAN+rVV10 can give a metal moments that are too large, or that the real one lacks, and can choose the wrong order."], "caution": "Some of these results are doubtful; see the notes after them.", "values": {"formation_energy_eV_per_atom": -1.23, "energy_above_hull_meV_per_atom": 37, "cohesive_energy_eV_per_atom": 3.08, "band_gap_eV": 0.0, "states_at_fermi_level_per_eV_per_atom": 0.37, "unenhanced_sommerfeld_coefficient_mJ_per_K2_per_mol_of_atoms": 0.87, "density_g_per_cm3": 4.36, "volume_Å3_per_atom": 30.42, "magnetic_order": "ferromagnetic", "kind_of_order_is_decided_in_this_method": false, "net_moment_μB_per_formula_unit": 1.0, "dimensions_of_bonding": 3, "is_polar": false, "nearest_neighbours_Å": {"Cu–Br": 2.32, "Li–Br": 2.69, "Cs–Br": 3.69}, "neighbours": {"Cs": "10 Br at 3.69 to 3.97 Å and 1 Cu at 3.77 Å [2 more Br at 4.40 Å]", "Li": "6 Br (4 at 2.69 and 2 at 2.77 Å) [LiBr₆ octahedron, angles 84 to 96°]", "Cu": "3 Br at 2.32 Å and 1 Cu at 2.79 Å [CuBr₃, with angles of 110 and 123°]", "Br1": "1 Cu at 2.32 Å, 1 Li at 2.77 Å and 4 Cs (2 at 3.73, 1 at 3.84 and 1 at 3.97 Å)", "Br2": "1 Cu at 2.32 Å, 1 Li at 2.69 Å and 3 Cs (1 at 3.69, 1 at 3.79 and 1 at 3.94 Å)"}, "lowest_mixture_of_other_formulas": [{"formula": "CsCuBr3", "space_group": "I4/mmm", "share_of_atoms": 0.303, "formation_energy_eV_per_atom": -1.117, "structure_is_by_analogy": true}, {"formula": "Cs3Cu2Br5", "space_group": "Pnma", "share_of_atoms": 0.303, "formation_energy_eV_per_atom": -1.389, "structure_is_from": "the Materials Project"}, {"formula": "CsCu2Br4", "space_group": "I4/m", "share_of_atoms": 0.212, "formation_energy_eV_per_atom": -0.904, "structure_is_from": "Alexandria"}, {"formula": "LiBr", "space_group": "Fm-3m", "share_of_atoms": 0.182, "formation_energy_eV_per_atom": -1.736, "structure_is_from": "the Materials Project"}], "energy_above_that_mixture_meV_per_atom": 37}, "structure": {"cell": {"a": 13.555, "b": 7.418, "c": 7.807, "beta": 121.51}, "sites": [["Cs", "4i", 0.2377, 0, 0.7263], ["Li", "2a", 0, 0, 0], ["Cu", "4i", 0.4282, 0, 0.2915], ["Br", "4i", 0.2392, 0, 0.2194], ["Br", "8j", 0.0198, 0.2436, 0.2712]], "relaxed_in": "r²SCAN+rVV10", "before_relaxation": {"source": "a calculated one from the Alexandria database", "space_group": "C2/m", "cell": {"a": 13.818, "b": 7.425, "c": 8.417, "beta": 117.06}, "sites": [["Cs", "4i", 0.2111, 0, 0.6973], ["Li", "2a", 0, 0, 0], ["Cu", "4i", 0.4296, 0, 0.2295], ["Br", "4i", 0.2477, 0, 0.1669], ["Br", "8j", 0.0358, 0.2418, 0.2648]]}}, "notes_on_the_results": {"notes": ["DFT reaches this structure both by itself and after a learned potential has taken the relaxation's first steps. No distortion of lower symmetry was looked for, except any that an order of spins or orbitals brings, so the crystal may be unstable against one.", "The crystal's relaxation moved far from the starting structure.", "Through its 6 Br, Li shares corners with 6 Cu. Through its 3 Br, Cu shares corners with 3 Li. That count leaves out Cs.", "The magnetic order is undecided, since the lowest states are too close to rank with confidence.", "Its Fermi level lies about 0.3 eV below a gap of about 2.7 eV, with 1 hole between them for every 11 atoms."], "on_the_method": {"known_error": "On compounds with a large volume per atom in our tests, it missed measured formation enthalpies by 0.06 eV per atom and volumes by 1.7% on average. Its competing phases and elements may have used any of our builds. Put on one zero, their energies agreed within 0.13 meV per atom in nine of ten, but about one magnetic run in fifty ended in another state."}}, "run_times": {"relaxation_and_ground_state": ["The learned potential PET-MAD, first guess at the structure, which DFT may not use (11 atoms): 19 s on 4 vCPUs (AMD EPYC).", "r²SCAN+rVV10 single point (11 atoms, 3×3×3 k-mesh, spin-polarised): 1.7 min on 4 vCPUs (Intel Xeon).", "r²SCAN+rVV10 relaxation, 3 runs (11 atoms, spin-polarised): from 8 s (48 k-points, 2 steps) to 32 s (120 k-points, 7 steps) on 16 vCPUs (Intel Xeon), summing to 70 s.", "r²SCAN+rVV10 single point, 2 runs (11 atoms): 20 s (60 k-points, light settings) and 33 s (3×3×3 k-mesh, spin-polarised) on 4 vCPUs (Intel Xeon).", "r²SCAN+rVV10 single point, 25 runs (spin-polarised): from 7 s (22 atoms, 36 k-points, light settings) to 94 s (22 atoms, 150 k-points) on 16 vCPUs, summing to 8.0 min.", "r²SCAN+rVV10 single point with band energies, 2 runs (11 atoms, 300 k-points, spin-polarised): 36 s (bands at 24 k-points) and 72 s (bands at 220 k-points) on 16 vCPUs (Intel Xeon).", "Together these used 3.1 vCPU-hours."]}}